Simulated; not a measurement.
{"formula": "Mg2Pd2Zn15", "space_group": "R-3m", "property": "orbital make-up of the electronic states", "method": {"name": "r²SCAN, with Löwdin's projections of the states", "program": "our DFT code", "known_error": "In our tests on 61 crystals, our DFT code and VASP agreed within 0.05 eV on a centre and 1 point on a share nine times in ten, but another choice of orbitals often changes a share by 10 to 60% of itself, and typically moves a centre by 0.1 eV, or by 0.3 for an early metal's d and 0.7 for a metal's p."}, "notes": ["Our DFT code projects the states on free atoms' orbitals, made orthogonal by Löwdin's method, and our own script averages over energy, so counts and shares are approximate.", "A shell's centre is the mean energy of the middle 80% of its filled states, over all its element's atoms, and its marks are the means around their 10% and 90% points. Its count includes its share of the bonds, so a formally empty shell has one too.", "In our tests against measurement (in arXiv:1505.05245 and arXiv:2007.11150), r²SCAN put the d states of Zn and Cd 1.6 to 3.2 eV too high.", "Energies are from the Fermi level, and states are counted down to −12 eV, or −17 for Zn 3d. A shell may have gaps between its marks, so its centre is a mean and needn't be a level. Weight in a distant band can pull a mark far out, and the centre too.", "Densities of states are of both spins, and are converged to about 5%, except beside narrow peaks and in dips. Those at the Fermi level are averaged over about 0.1 eV, so beside a steep edge they take in its tail."], "caution": "Some of these results are doubtful; see the notes after them.", "structure": {"cell": {"a": 8.806, "c": 12.819}, "sites": [["Mg", "6c", 0, 0, 0.3303], ["Pd", "6c", 0, 0, 0.1102], ["Zn", "9d", 0.5, 0, 0.5], ["Zn", "18f", 0.2943, 0, 0], ["Zn", "18h", 0.1633, 0.8367, 0.4837]], "relaxed_in": "r²SCAN", "starting_structure": "a calculated one from the Alexandria database"}, "values": {"filled_shells": {"Pd 4d": {"electrons_per_atom": 9.6, "centre_eV": -3.32, "lower_mark_eV": -5.1, "upper_mark_eV": -2.0}, "Zn 3d": {"electrons_per_atom": 10.0, "centre_eV": -8.03, "lower_mark_eV": -8.7, "upper_mark_eV": -7.4}}, "states_at_the_fermi_level_per_eV_per_atom": 0.22, "mean_states_per_eV_per_atom_in_ranges_from_the_fermi_level": {"−1.5 to 0 eV": 0.27, "−0.3 to 0 eV": 0.17, "0 to 0.3 eV": 0.27, "0 to 1.5 eV": 0.26}, "shares_at_the_fermi_level_percent": {"Pd 4d": 6, "Zn 3d": 2, "the rest": 92}, "states_at_the_fermi_level_per_eV_per_atom_of_its_element": {"Pd 4d": 0.12, "Zn 3d": 0.006}}, "ground_state": {"method": "r²SCAN", "program": "our DFT code", "energy_above_hull_meV_per_atom": 69, "magnetic_order": "none"}, "notes_on_the_results": {"notes": ["Within 1.5 eV of the Fermi level the density of states, per eV and atom and averaged over about 0.1 eV, is highest (0.39) at −1.30 eV. Within 1.5 eV of the Fermi level it is lowest (0.16) at −0.20 eV.", "The rest of the states lies in shells that aren't named, such as most elements' outer s, or in no orbital, as between the atoms. At the Fermi level it is so large that the named shells are a poor description. Most metals' empty p shells aren't projected on, so their neighbours' counts and shares take in part of that weight."]}, "run_times": {"this_property": ["Our DFT code, r²SCAN single point with density of states (19 atoms, 6×6×6 k-mesh, 10×10×10 k-mesh for the density of states): 18 s on 16 vCPUs (AMD EPYC)."]}}